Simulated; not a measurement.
{"formula": "InGaS2", "space_group": "I4/mcm", "property": "Bader charges", "method": {"name": "r²SCAN, with Bader's analysis of the density", "program": "our DFT code", "known_error": "In our tests on over 100 crystals, our DFT code's and VASP's mean charges of an element differed by 0.01 e in the median, and by about 0.3 e at most, in perchlorates, where our DFT code's match a calculation with all the electrons."}, "notes": ["A Bader charge is not an oxidation state: in a salt it's usually smaller, and in an alloy it also counts how the atoms share the space.", "Our own script averages the atoms' charges, and gives any maximum of the density on a bond between two like atoms of a non-metal or metalloid to those atoms.", "Electrons between the atoms, as in an electride, count as an atom's unless the density has a maximum there."], "structure": {"cell": {"a": 7.892, "c": 5.907}, "sites": [["In", "4c", 0, 0, 0], ["Ga", "4b", 0, 0.5, 0.25], ["S", "8h", 0.156, 0.656, 0]], "relaxed_in": "r²SCAN", "starting_structure": "a calculated one from the Alexandria database"}, "values": {"mean_charges_e": {"In": 0.64, "Ga": 1.31, "S": -0.97}, "mean_basin_volumes_Å3": {"In": 24.5, "Ga": 12.1, "S": 27.7}}, "ground_state": {"method": "r²SCAN", "program": "our DFT code", "energy_above_hull_meV_per_atom": 19, "magnetic_order": "none"}, "run_times": {"this_property": ["Our DFT code, r²SCAN single point with Bader charges (8 atoms, 500 k-points): 11 s on 4 vCPUs (AMD EPYC)."]}}